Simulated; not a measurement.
{"material": "amorphous Hf₈₂Sc₁₈ oxide", "nominal_atomic_percent": {"Hf": 28.18, "O": 65.64, "Sc": 6.19}, "how_its_cells_were_made": "The learned potential PET-MAD-S 1.6 cooled 6 melts of about 99 atoms (starting temperature 4200 to 4500 K) at 93 to 300 K/ps, with its pressure corrected to DFT's, to 45% of their starting temperature, and then to 300 K in a few ps. VASP, in r²SCAN+rVV10 without spin, then relaxed each glass's atoms and volume at 0 K. Springs kept the hot anions from pairing. So fast a quench leaves more disorder than a real glass has, and the composition may really crystallise or unmix.", "cell": "Number 4 of 6. One cell's values scatter about the glass's.", "atoms_in_the_cell": {"Hf": 28, "O": 65, "Sc": 6}, "structure": {"method": "A learned potential's quench, last relaxed in r²SCAN+rVV10 by our DFT code.", "cubic_cell_side_angstrom": 10.83, "positions_angstrom": {"Hf": [[3.05, 3.71, 4.69], [9.53, 6.98, 0.99], [8.72, 1.45, 3.81], [1.6, 4.37, 0.44], [0.82, 8.75, 7.43], [0.72, 6.11, 6.09], [1.54, 6.82, 2.56], [6.15, 0.05, 5.06], [9.9, 3.68, 9.55], [9.0, 8.74, 5.49], [3.58, 8.39, 5.74], [4.5, 4.97, 2.05], [2.09, 3.11, 7.82], [5.19, 4.86, 9.61], [5.98, 7.68, 7.98], [1.79, 0.43, 10.31], [10.07, 0.54, 8.3], [5.68, 1.75, 1.76], [9.25, 5.28, 4.17], [7.07, 1.74, 9.37], [2.21, 1.53, 2.5], [7.57, 4.24, 1.04], [7.79, 9.67, 0.06], [3.44, 9.47, 2.64], [8.44, 3.45, 6.56], [5.68, 5.53, 4.95], [4.41, 8.33, 10.69], [8.81, 6.63, 8.66]], "O": [[3.81, 2.94, 2.78], [6.03, 5.57, 0.6], [6.67, 0.58, 0.39], [0.1, 8.04, 5.58], [2.28, 4.93, 2.25], [3.01, 2.25, 6.22], [3.02, 7.8, 1.36], [7.67, 1.36, 5.66], [8.99, 2.24, 8.16], [7.1, 9.17, 4.92], [5.9, 6.39, 3.15], [8.2, 2.45, 2.12], [8.94, 5.45, 10.46], [6.76, 5.95, 8.69], [10.8, 1.5, 9.96], [6.08, 3.74, 2.42], [9.41, 10.52, 1.03], [10.65, 1.32, 2.7], [2.27, 7.35, 6.85], [9.29, 3.13, 4.62], [5.93, 3.07, 10.68], [4.81, 9.14, 7.23], [4.79, 0.7, 6.21], [3.64, 4.75, 0.15], [8.58, 7.14, 4.34], [2.08, 10.72, 3.81], [0.71, 10.02, 9.05], [0.63, 6.19, 0.73], [5.4, 1.09, 8.62], [0.42, 5.85, 4.03], [0.54, 1.73, 7.09], [3.82, 5.47, 4.02], [10.77, 8.06, 2.27], [10.59, 3.62, 0.71], [6.63, 0.82, 3.29], [8.3, 0.01, 9.23], [9.07, 8.05, 10.13], [10.71, 6.97, 7.94], [4.99, 3.7, 5.41], [7.93, 7.91, 7.28], [10.0, 9.91, 6.93], [5.28, 8.94, 1.64], [2.55, 8.03, 3.93], [2.67, 1.38, 8.78], [2.01, 4.57, 6.27], [4.44, 6.86, 9.3], [3.96, 3.82, 8.31], [4.06, 0.56, 2.02], [8.39, 2.83, 10.56], [2.35, 9.96, 6.58], [8.75, 5.44, 2.19], [4.69, 9.47, 4.25], [5.08, 6.92, 6.19], [3.4, 9.84, 9.91], [6.23, 8.77, 9.77], [7.5, 4.84, 5.36], [1.04, 4.17, 9.21], [1.69, 10.45, 1.37], [1.58, 2.46, 4.17], [9.01, 4.7, 8.12], [7.98, 8.27, 1.61], [2.04, 2.23, 0.61], [9.45, 10.3, 4.16], [9.98, 4.97, 6.06], [6.73, 3.25, 7.84]], "Sc": [[10.72, 10.07, 2.52], [6.64, 8.21, 3.06], [3.95, 10.75, 8.04], [1.65, 0.91, 5.56], [9.76, 1.74, 0.96], [5.04, 2.54, 7.07]]}}, "density": {"method": "The volume that VASP's r²SCAN+rVV10 gave after the learned potential's quench.", "known_error": "It was 4% from the measured density (root mean square) in 45 oxide glasses and dense films.", "g_per_cm3": 8.25}, "thermal_conductivity": {"method": "Calculated by the harmonic theory of Allen and Feldman, in r²SCAN+rVV10 without spin, by our plane-wave PAW DFT code. That relaxed the cell's atoms again at its volume, to 0.003 eV/Å, and found its force constants by perturbation theory, at 500 eV and Γ. They were interpolated to 4×4×4 wavevectors, with the long-ranged forces of the Born charges. A mode's diffusivity sums its couplings to the others by the heat flux, and we gave that sum's delta function a Gaussian's standard deviation of 1.1 meV, which is four spacings of the lower half of the modes. The modes have Bose–Einstein statistics, and the structure is frozen at every temperature. Anharmonicity, the long free paths of sound waves, any electrons' heat and a film's interfaces are left out.", "known_error": "It usually reads low, and it failed its check on films. For about 55 bulk oxide glasses at room temperature, it gave a median 0.8 of the measured value, and 0.65 to 1.1 for eight in ten. About a quarter of those were measured as diffusivities, which we multiplied by our own heat capacities. For 19 oxide and nitride films the median was 0.8 too, but that range was 0.5 to 1.6, and it predicted the changes between one laboratory's films no better than assuming none. In–Zn and In–Ga–Zn oxides read 0.45 to 0.75, and no oxide of Hf or Zr could be checked. Other temperatures are nearly unchecked, and the cold values can be much lower still, as Si₃N₄'s was at 100 K.", "at_300_k_w_per_m_k": 0.832, "along_x_y_and_z_at_300_k_w_per_m_k": [0.809, 0.811, 0.874], "by_temperature_w_per_m_k": {"100 K": 0.408, "150 K": 0.564, "200 K": 0.683, "250 K": 0.77, "300 K": 0.832, "400 K": 0.909, "500 K": 0.952, "600 K": 0.977}}, "dielectric_response": {"method": "Perturbation theory in r²SCAN+rVV10 by our DFT code, on a shifted 2×2×2 mesh, with the ions' part from the harmonic modes at Γ. One soft mode can dominate that part in a cell.", "known_error": "These weren't themselves checked against measurements. In 356 oxide cells both constants were a median 2% above those of a method in VASP, whose static constant erred by about 25% against measured oxides. That one was 1.6 to 1.8 times too high for five of nine films with much La or Zr, and only 0.4 to 0.6 of the four highest measured constants, those of Nb₂O₅, SrTa₂O₆, LaLuO₃ and a bismuth borate.", "electronic_dielectric_constant": 4.23, "static_dielectric_constant": 19.7, "mean_born_charges_e": {"Hf": 4.99, "O": -2.5, "Sc": 3.82}}, "notes_on_the_results": {"remarks": ["2 of the 6 melts showed Bragg peaks at first, and ended amorphous only when cooled again, faster."]}, "run_times": ["r²SCAN+rVV10 relaxation, perturbation theory with a field and Allen–Feldman sums in our DFT code (99 atoms): 879 s on 16 vCPUs (AMD EPYC)."]}